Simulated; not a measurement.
{"formula": "Zr2RhAs", "space_group": "P2_1/m", "property": "optical response and colour of a metal", "method": {"name": "r²SCAN", "program": "dft", "known_error": "In our tests on 21 metals, its reflectance near 633 nm missed the measured one by 4 percentage points in the median, but by 19 to 28 in copper, TiN and AuAl₂, and in an earlier test by 38 in VN."}, "notes": ["The spectrum is that of independent particles, without local fields or spin–orbit coupling. The free electrons' damping isn't calculated, but taken as 0.1 eV. The transitions between bands are smeared by 0.1 eV, and their lifetimes, which would smooth peaks and dips, are left out.", "A reflectance is a flat surface's at normal incidence, and the colour is that of its mirror reflection in daylight. They and ε are means over polarisations. The film is free-standing and has that mean ε, and the sunlight is AM1.5G. The sphere is far smaller than the wavelength, and a value for a range is a mean over photon energy.", "The lowest plasmon is taken as the first energy at which ε₁ rises through zero with an ε₂ under 2, or under 5 if that zero is sharp. The strongest peak of energy loss can lie far higher. Over 8 eV ε₁ often grazes zero, so the plasmon can be many eV wide, and another zero could have counted. Its energy hasn't been tested against measurement."], "structure": {"cell": {"a": 5.432, "b": 3.87, "c": 7.664, "beta": 110.6}, "sites": [["Zr", "2e", 0.2, 0.25, 0.4185], ["Zr", "2e", 0.7303, 0.25, 0.9368], ["Rh", "2e", 0.1313, 0.25, 0.7987], ["As", "2e", 0.6224, 0.25, 0.2986]], "relaxed_in": "r²SCAN", "starting_structure": "a calculated one from the Alexandria database"}, "values": {"unscreened_plasma_energy_of_free_electrons_eV": 3.38, "least_unscreened_plasma_energy_over_polarisations_eV": 3.01, "polarisation_of_plasmon_and_onset": "in the direction in which the crystal conducts best", "lowest_plasmon_eV": 16.85, "interband_onset_eV": null, "reflectance_percent": {"450 nm": 46, "550 nm": 46, "633 nm": 47, "650 nm": 48}, "permittivity_at_633_nm": {"ε1": 5.0, "ε2": 18}, "interband_ε2": {"0.5 eV": 67, "0.75 eV": 34, "1 eV": 28, "1.25 eV": 24, "1.5 eV": 19, "2 eV": 17, "3 eV": 15, "5 eV": 11}, "colour_CIELAB": {"L*": 74, "a*": 1, "b*": 0, "C*": 1}, "sunlight_absorbed_by_an_opaque_piece_percent": 48, "daylight_through_a_10_nm_film_percent": 27, "width_of_hyperbolic_range_eV": 0.0, "absorption_of_a_small_sphere_in_water_um2_per_um3": {"400 to 700 nm": 13, "700 to 1350 nm": 6.2}, "mean_interband_ε2_from_800_to_2500_nm": 31}, "ground_state": {"method": "r²SCAN", "program": "dft", "energy_above_hull_meV_per_atom": 65, "magnetic_order": "none"}, "notes_on_the_results": {"notes": ["The free electrons' plasma energy is 3.38 eV (3.7 at 43° from a, 3.4 along b and 3.0 at 22° from c). The plasmon is given for light polarised in the direction in which the crystal conducts best. That polarisation's ε₁ first rises through zero at 1.00 eV, but with an ε₂ of 23 that is too damped to count as a plasmon. The lowest zero that is sharp, or has little loss, is the plasmon at 16.85 eV.", "For light polarised in the direction in which the crystal conducts best, the ε₂ of the transitions between bands is already over 1 at 0.3 eV, the lowest energy that is looked at, so no onset is given. A clear window, in which it stays under 1 just above the plasmon, is looked for only where the plasmon lies under 5 eV.", "At 633 nm, depending on the polarisation, the reflectance runs from 43 to 51%, a contrast of 8 points.", "The absorption of a small sphere of it in water has no strong, clear peak between 0.5 and 5 eV, but rises to 47 μm² per μm³ by 5 eV. The sphere's plasmon needs ε₁ near −3.5 and a small ε₂.", "From 0.89 eV to 1.59 eV, ε₁ is negative for one polarisation and positive for another, and that is the widest of several such stretches. But to count as hyperbolic it has to be larger in size than ε₂ in both, and no such range is 0.05 eV wide. Within that stretch it comes nearest at 1.08 eV, where ε is −6.0 + 28i nearly perpendicular to the ab plane and 5.4 + 26i at 8° from a."]}, "run_times": {"this_property": ["r²SCAN single point with independent-particle optics (8 atoms, 378 k-points, 189-point k-mesh for the optics, 133 bands, k·p interpolation between the k-points): 77 s on 4 vCPUs (Intel Xeon)."]}}